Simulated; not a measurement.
{"formula": "Y8ZnC4", "space_group": "C2/m", "property": "relaxed structure and formation energy", "method": {"name": "r²SCAN", "program": "dft", "known_error": "On alloys and other crystals with few anions or none in our tests, it missed measured formation enthalpies by 0.05 eV per atom and volumes by 1.5% on average. Its competing phases and elements may have used any of our builds. Put on one zero, their energies agreed within 0.13 meV per atom in nine of ten, but about one magnetic run in fifty ended in another state."}, "notes": ["The hull is built from a list of measured and predicted phases of these elements, in the same method. Most of those were relaxed by a learned potential and then loosely by DFT, which in a few left the potential's cell as it was.", "In our tests the cohesive energies of 22 transition metals missed by 0.4 eV per atom on average, and a compound carries its elements' errors in proportion.", "The states at the Fermi level are averaged over about 0.1 eV.", "A label such as Y1 counts that element's sites, in the structure's order.", "The formation energy is relative to hcp Y (ferromagnetic in r²SCAN, unlike the real metal; the moments lower that metal by about 40 meV per Y atom), hcp Zn and graphite.", "Our list of phases has no other structure of this formula, so none was compared.", "r²SCAN can give a metal moments that are too large, or that the real one lacks, and can choose the wrong order."], "structure": {"cell": {"a": 17.555, "b": 3.639, "c": 12.172, "beta": 132.79}, "sites": [["Y", "4i", 0.0436, 0, 0.7215], ["Y", "4i", 0.3063, 0, 0.9459], ["Y", "4i", 0.3441, 0, 0.6665], ["Y", "4i", 0.355, 0, 0.3995], ["Zn", "2a", 0, 0, 0], ["C", "4i", 0.15, 0, 0.4674], ["C", "4i", 0.329, 0, 0.1697]], "relaxed_in": "r²SCAN", "before_relaxation": {"source": "a calculated one from the Alexandria database", "space_group": "C2/m", "cell": {"a": 17.595, "b": 3.651, "c": 12.211, "beta": 133.18}, "sites": [["Y", "4i", 0.0439, 0, 0.7224], ["Y", "4i", 0.3069, 0, 0.9475], ["Y", "4i", 0.3441, 0, 0.6655], ["Y", "4i", 0.3565, 0, 0.4], ["Zn", "2a", 0, 0, 0], ["C", "4i", 0.1512, 0, 0.4693], ["C", "4i", 0.3275, 0, 0.1695]]}}, "values": {"formation_energy_eV_per_atom": -0.322, "energy_above_hull_meV_per_atom": 103, "cohesive_energy_eV_per_atom": 5.31, "band_gap_eV": 0.0, "states_at_fermi_level_per_eV_per_atom": 0.42, "unenhanced_sommerfeld_coefficient_mJ_per_K2_per_mol_of_atoms": 0.99, "density_g_per_cm3": 4.8, "volume_Å3_per_atom": 21.94, "magnetic_order": "ferromagnetic", "kind_of_order_is_decided_in_this_method": true, "net_moment_μB_per_formula_unit": 1.19, "dimensions_of_bonding": 3, "is_polar": false, "nearest_neighbours_Å": {"Y–C": 2.46, "Y–Zn": 3.49}, "neighbours": {"Y1": "3 C (2 at 2.46 and 1 at 2.49 Å), 11 Y at 3.41 to 3.64 Å and 1 Zn at 3.95 Å", "Y2 and Y3": "3 C at 2.47 to 2.53 Å, 9 Y at 3.38 to 3.64 Å and 2 Zn at 3.49 to 3.50 Å", "Y4": "3 C (2 at 2.48 and 1 at 2.51 Å) and 11 Y at 3.38 to 3.64 Å", "Zn": "10 Y (4 at 3.49, 4 at 3.50 and 2 at 3.95 Å) and 2 Zn at 3.64 Å", "C1 and C2": "6 Y at 2.46 to 2.53 Å [CY₆ octahedron, angles 86 to 95°]"}, "lowest_mixture_of_other_formulas": [{"formula": "Y2C", "space_group": "R-3m", "share_of_atoms": 0.831, "formation_energy_eV_per_atom": -0.418, "structure_is_from": "the Materials Project"}, {"formula": "YZn2", "space_group": "Imma", "share_of_atoms": 0.115, "formation_energy_eV_per_atom": -0.453, "structure_is_by_analogy": true}, {"formula": "Y3C4", "space_group": "P4/mnc", "share_of_atoms": 0.054, "formation_energy_eV_per_atom": -0.475, "structure_is_from": "the Materials Project"}], "energy_above_that_mixture_meV_per_atom": 103}, "notes_on_the_results": {"notes": ["DFT reaches this structure both by itself and after a learned potential has taken the relaxation's first steps. No distortion of lower symmetry was looked for, except any that an order of spins or orbitals brings, so the crystal may be unstable against one.", "Through their 3 C, Y1 and Y4 each share an edge with 1 Y, and corners with 13 Y (Y–C–Y 88 to 180°). Through their 3 C, Y2 and Y3 each share edges with 3 Y, and corners with 9 Y (Y–C–Y 90 to 180°). That count leaves out Zn."]}, "run_times": {"relaxation_and_ground_state": ["The learned potential PET-MAD, first guess at the structure, which DFT may not use (13 atoms): 11 s on 4 vCPUs (AMD EPYC).", "r²SCAN single point, 3 runs (13 atoms): from 18 s (135 k-points, light settings) to 75 s (40 k-points, spin-polarised) on 4 vCPUs (Intel Xeon), summing to 2.7 min.", "r²SCAN single point, 11 runs (13 atoms, spin-polarised): from 16 s to 66 s (both of those: 135 k-points, light settings) on 16 vCPUs (Intel Xeon), summing to 7.1 min.", "r²SCAN relaxation, 5 runs (13 atoms): from 15 s (135 k-points, 9 steps) to 59 s (135 k-points, spin-polarised, 7 steps) on 16 vCPUs, summing to 2.6 min.", "r²SCAN single point with band energies (13 atoms, 320 k-points, bands at 214 k-points, spin-polarised): 1.8 min on 16 vCPUs (Intel Xeon).", "Together these used 3.3 vCPU-hours."]}}